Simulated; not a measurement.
{"formula": "MgAs4", "space_group": "P4_12_12", "property": "point defect", "of": {"defect": "As vacancy", "site": ["As", "8b", 0.0205, 0.9007, 0.1251]}, "method": {"name": "r²SCAN supercell at one k-point, searched from several starting structures in PBEsol, corrected for its size, and set against HSE06's band edges", "program": "VASP 6.6.1, with our DFT code for the band edges and the permittivity, and pydefect 0.10.1 for the correction"}, "notes": ["Only the nearest neighbours are listed, so longer bonds may be left out.", "The remaining notes are on the crystal's structure and ground state.", "The gap in r²SCAN is typically 20 to 30% too narrow, by our tests."], "structure": {"cell": {"a": 5.435, "c": 15.895}, "sites": [["Mg", "4a", 0.1974, 0.1974, 0], ["As", "8b", 0.0205, 0.9007, 0.1251], ["As", "8b", 0.0692, 0.676, 0.7975]], "relaxed_in": "r²SCAN", "starting_structure": "a measured one from the Crystallography Open Database"}, "values": {"host_band_gap_eV": 1.47, "stable_charges": [1, -1], "further_charges_may_be_stable": true, "transition_levels": [{"charges": "+1/-1", "above_valence_band_eV": 0.86, "below_conduction_band_eV": 0.61}], "formation_energy_with_fermi_level_at_valence_band_top_eV": {"+1": 0.61, "0": 1.48, "-1": 2.33}, "formation_energy_with_fermi_level_in_mid_gap_eV": 1.34, "growth_for_these_energies": {"favours_the_defect": "most", "chemical_potentials_from_elements_at_0_K_eV": {"As": -0.06}, "in_equilibrium_with": ["solid Mg₃As₂ from the Materials Project"]}, "opposite_growth": {"chemical_potentials_from_elements_at_0_K_eV": {"As": 0.0}, "in_equilibrium_with": ["elemental As"], "adds_to_formation_energy_eV": 0.06}, "capture_of_a_carrier": {"charge_before": -1, "captures": "hole", "zero_phonon_line_eV": 0.85, "relaxation_energy_eV": 0.16, "mean_phonon_energy_meV": 18, "huang_rhys_factor": 8.9, "classical_barrier_to_nonradiative_capture_eV": 0.72, "emission_peak_if_radiative_eV": 0.69, "emission_width_at_300_K_eV": 0.22}}, "ground_state": {"method": "r²SCAN", "program": "our DFT code", "energy_above_hull_meV_per_atom": 0, "magnetic_order": "none"}, "notes_on_the_results": {"notes": ["Charges from +3 to −1 were calculated, in a supercell of 80 atoms whose images lie 10.9 Å apart. There, at one mean-value k-point, away from Γ, VASP relaxed 16 defect structures with PBEsol, and then, with r²SCAN, the best at each charge that the defect held. A relaxation stops, often at its first step in the second functional, once it is predicted to gain under 4 meV more in the first or 8 meV in the second, and that gain is counted. One that runs out of steps may have up to 50 meV left. The size correction (after Kumagai and Oba) uses a static permittivity of 12.5 to 15.4 by axis. Of two sites it is on the one that is lowest at a charge of +1, by 0.15 eV in PBEsol. Its other charges were started only there, and on another site its levels may differ.", "Aligned by the mean electrostatic potential, HSE06's valence-band top lies 0.19 eV below r²SCAN's, and its conduction-band bottom 0.14 eV above r²SCAN's, whose gap is 1.14 eV with the supercell's settings. Unless it is said below, a deep level stays put while those edges move, so its depth changes by that edge's shift.", "The level (+1/−1) takes more than one electron at once, but there the charge 0 lies 0.01 eV higher, so near that a negative U isn't shown.", "At a charge of +1, one As atom nearby moves 1.1 Å, to lie between two empty sites, and then has 3 As at 2.47 to 2.61 Å. At a charge of −1, its 2 nearest As (at first 2.43 Å away) move by 0.1 to 0.4 Å inwards, and its 2 nearest Mg (at first 2.74 Å away) move about 0.1 Å outwards.", "At a charge of −1 the defect can capture a hole from the valence-band top, which frees 0.85 eV. The atoms then move, by 3.9 amu^½ Å in mass-weighted distance, and give 0.16 eV to phonons, so the emission peaks at 0.69 eV. Of that relaxation, 0.03 eV is the correction for the cell's size, mostly for the ions' polarisation beyond it. The motion and its forces are only those within the cell. By the forces that set off that motion, the phonons' mean energy is 18 meV, and so the Huang–Rhys factor is 8.9. That makes the band 0.13 eV wide at half its height in the cold, and 0.22 eV at 300 K. The two states' parabolas cross 0.72 eV up, which is the classical barrier to capture without light. Any error in HSE06's gap passes into these energies. This capture is at the level (0/−1), 0.85 eV above the valence-band top and 0.62 eV below the conduction-band bottom. That isn't among the levels above, since the state at a charge of 0 misses being stable by 0.01 eV where it comes nearest. In that state, with one unpaired electron and 63% of the atoms' spin on two As, its 2 nearest As (at first 2.43 Å away) move about 0.25 Å inwards, and its 2 nearest Mg (at first 2.74 Å away) move about 0.2 Å outwards. Stiff modes rule the phonons' mean energy, so the Huang–Rhys factor is a lower bound. In our tests in GaN, this method's emission peaks were 0.15 to 0.9 eV too low."], "on_the_method": {"known_error": "This sort of defect wasn't checked systematically, but donors' levels deeper than 0.1 eV were 0.4 eV from measured ones on average, and anion vacancies' 0.6 eV; formation energies were 0.5 eV off for Schottky and Frenkel pairs, nearly all in halides, and a like calculation of neutral oxygen vacancies was 0.8 eV off."}}, "run_times": {"this_property": ["Our DFT code, r²SCAN single point (20 atoms, 18 k-points): 17 s on 4 vCPUs (Intel Xeon).", "Our DFT code, HSE06 single point with band energies (20 atoms, 36 k-points, bands at 3 k-points): 4.5 min on 16 vCPUs (Intel Xeon).", "Our DFT code, r²SCAN single point with band energies (20 atoms, 36 k-points, bands at 4 k-points): 36 s on 4 vCPUs (Intel Xeon).", "Our DFT code, r²SCAN DFPT Γ-point phonons, permittivity and Born charges with their ground state (20 atoms, 50 k-points, further k-points of its own for the field's response): 3.2 min on 16 vCPUs (AMD EPYC).", "pydefect, finite-size charge corrections, 16 runs: 2 to 3 s each on 4 vCPUs (AMD EPYC), summing to 43 s.", "Its runs, timed or not, include those on the perfect crystal, and any on an element, but not those behind its hull of competing phases."]}}